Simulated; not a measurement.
{"material": "amorphous SiO₂/largely crystalline HfO₂ with an oxide layer of 75% Ga and 25% Ti", "family": "dipole layers between amorphous silica and largely crystalline hafnia", "design": {"dopant": "Ga", "codopant": "Ti", "share": 25}, "added_cations_1e14_per_cm2": {"Ga": 5.44, "Ti": 1.81}, "method": "Learned potentials made this structure. NEP89 quenched the two films, and PET-MAD relaxed them, and then, with every mass set to 25 u, melted the middle of the stack at 5000 K, held it at 3200 K for 4.5 ps, cooled it to 1400 K in 9 ps and then to 100 K, and relaxed it. r²SCAN at 500 eV (PAW, Γ point, dipole correction) then relaxed it for up to 12 steps, towards 0.12 eV/Å. Atoms tagged 0 stayed where the potentials put them, and those tagged 2 moved as one body. The undoped stacks' and crystalline oxides' values were calculated beforehand in the DFT code, with the same PAW files. A threshold shift is the vacuum step of a blank, which is the same stack with a layer of HfO₂, less this stack's.", "check_against_measurements": "This method missed its check: for six elements, differences between mean shifts were 0.32 V off, where 0.25 was allowed and predicting no change gives 0.44. That supports a large change's direction, and not its size. The other quantities are unchecked. No measured shift was compared for Ga. Measured with Ti alone, in other stacks: about +0.25 V for 1 nm of its oxide (Maeng et al., Applied Physics Letters 96, 082905, 2010).", "limits": "There is no silicon channel, gate metal or fixed charge, and the layer was put at the interface by hand. The potentials have no explicit long-range electrostatics. PET-MAD's energies favour large dipoles more than r²SCAN's do, so it probably exaggerates differences between layers. The slab's free faces can set its gap. The melt's height is fixed by an assumed volume for each oxide, which the added thickness mostly repeats.", "note": "This is one small glass. Its step scatters from glass to glass by 0.6 to 1.2 V, depending on the layer, so only the mean of many is a prediction. A state's shares are as the DFT code divides it among the atoms, and another division would give other shares.", "zero_of_the_shifts": "The blank only adds HfO₂ to HfO₂, which should shift nothing, yet its vacuum step lies 0.26 ± 0.05 V from that of the stack with no layer, for an unknown cause. So the zero of these shifts is unsure by about that much, and those from the blank were mostly more negative than the measured ones.", "threshold_shift_of_all_cells_V": {"mean": 0.077, "standard_error": 0.066, "cells": 128, "mean_from_the_stack_with_no_layer": 0.342}, "r2SCAN": {"vacuum_step_hafnia_less_silica_eV": -1.592, "slab_gap_eV": 3.488, "highest_filled_state_shares": {"O": 0.95, "Si": 0.0, "Hf": 0.05, "Ga": 0.0, "Ti": 0.0}, "lowest_empty_state_shares": {"O": 0.19, "Si": 0.0, "Hf": 0.02, "Ga": 0.02, "Ti": 0.77}, "threshold_shift_V": -0.0, "largest_force_left_eV_per_angstrom": 0.059, "dopants": {"Ga": {"effective_coordination_number": 3.89, "oxygen_bond_angstrom": 1.85, "share_of_its_oxygens_on_Si": 0.32, "share_of_its_oxygens_on_Hf": 0.58}, "Ti": {"effective_coordination_number": 4.3, "oxygen_bond_angstrom": 1.877, "share_of_its_oxygens_on_Si": 0.3, "share_of_its_oxygens_on_Hf": 0.7}}, "Si_O_Si_bridges": 44, "oxygens_on_one_Si": 8, "O_O_bonds": 0}, "structure_from_the_learned_potentials": {"cell_angstrom": [10.5, 10.5, 29.0], "elements": "O O O Si O O Si O O Si Si Si O O Si Si O Si O Si O Si Si Si O O Si O Si O O O Si Si O O Si O O Si O O Si O O O O O O O O O O Si O Si Si O O Si O O O O O O O O Si O O O O O O O Hf Hf Hf Hf Hf Hf O Hf O Hf O O O O Hf O Hf O O O Hf O O Hf O O O O O O Hf Hf O O O O Hf Hf O O O O O O O O O O Hf O O O O O Hf Hf Hf Hf O Hf O Hf O O O O O Hf O Ga Ti O O Ga O O Ga O Ga Ti O Ga O O Ga O O O O", "tags": "100100001000001110111101111100100010100001000010111100110001100001110101211222212111111212221122221122111111212121212111212221212211222212121221111111111111111111111", "positions_angstrom": [[1.209, 0.043, 17.981], [1.394, 6.51, 7.626], [8.62, 4.161, 5.369], [0.701, 6.381, 11.309], [8.257, 10.079, 8.908], [5.277, 7.773, 5.84], [3.845, 8.242, 6.408], [9.301, 0.424, 6.807], [5.121, 8.514, 10.171], [4.896, 7.31, 9.119], [1.675, 0.043, 8.994], [8.517, 4.153, 8.497], [9.757, 8.275, 7.54], [2.667, 0.768, 7.957], [8.254, 10.084, 10.546], [6.922, 2.357, 11.285], [5.772, 2.605, 12.418], [6.628, 7.547, 6.694], [4.402, 6.009, 9.929], [3.459, 0.818, 11.265], [4.166, 1.827, 10.2], [7.55, 7.654, 12.081], [4.367, 3.67, 6.411], [4.824, 8.617, 11.756], [9.577, 10.354, 11.451], [10.047, 5.304, 11.724], [8.517, 4.914, 11.373], [0.939, 7.341, 12.611], [2.022, 5.938, 6.244], [6.277, 7.185, 8.261], [7.778, 8.537, 10.75], [3.202, 4.806, 6.277], [3.911, 0.792, 6.947], [8.727, 9.536, 7.458], [6.443, 2.806, 9.786], [3.847, 7.892, 8.012], [1.216, 8.068, 14.021], [3.892, 2.138, 5.989], [4.679, 3.568, 8.001], [0.535, 7.675, 8.347], [0.061, 2.708, 6.538], [8.129, 3.372, 11.756], [7.195, 4.681, 6.039], [7.486, 8.92, 6.627], [1.434, 8.998, 8.59], [0.747, 5.16, 5.527], [1.017, 9.691, 13.752], [3.81, 9.864, 6.166], [0.277, 7.111, 9.902], [7.246, 0.769, 11.132], [6.122, 8.215, 12.654], [2.77, 1.539, 12.56], [7.202, 4.192, 7.577], [10.064, 4.243, 6.188], [7.463, 6.02, 11.949], [3.674, 5.956, 11.399], [5.148, 2.332, 8.929], [7.341, 6.294, 5.978], [0.371, 0.977, 8.793], [5.104, 3.787, 13.314], [2.25, 0.07, 10.489], [2.702, 7.331, 5.654], [9.688, 4.899, 7.64], [8.979, 2.593, 8.613], [5.714, 4.137, 5.561], [2.119, 5.576, 11.16], [4.509, 4.92, 12.311], [8.327, 5.027, 9.791], [9.943, 1.676, 7.662], [3.716, 7.458, 12.044], [5.21, 1.019, 7.943], [4.358, 10.147, 11.99], [9.934, 0.871, 23.631], [6.517, 9.539, 20.033], [10.032, 4.755, 19.931], [1.185, 3.264, 21.615], [2.938, 4.681, 22.097], [1.185, 2.019, 23.203], [8.191, 7.263, 23.206], [9.999, 1.084, 18.395], [6.437, 4.682, 22.096], [8.309, 5.015, 18.731], [9.193, 4.069, 14.883], [8.263, 8.816, 19.203], [0.06, 7.631, 15.217], [1.158, 8.943, 19.315], [8.415, 3.008, 18.369], [8.196, 8.513, 21.624], [9.702, 5.482, 17.313], [1.187, 5.792, 21.816], [9.938, 9.928, 22.109], [1.189, 8.513, 21.623], [10.316, 2.67, 15.59], [4.701, 5.802, 16.467], [9.941, 8.56, 23.586], [2.936, 8.562, 23.579], [8.186, 2.016, 23.201], [2.935, 3.314, 23.571], [4.169, 0.033, 17.643], [4.512, 3.229, 19.419], [9.936, 3.312, 23.577], [4.686, 0.543, 21.812], [9.956, 9.866, 19.967], [7.45, 6.93, 18.869], [2.907, 9.681, 20.026], [1.982, 7.862, 17.853], [6.378, 7.106, 17.068], [3.349, 7.257, 16.496], [4.688, 5.796, 21.808], [1.828, 5.801, 16.495], [6.434, 3.313, 23.567], [2.903, 4.488, 19.961], [2.935, 9.93, 22.105], [7.563, 2.121, 19.859], [2.941, 6.119, 23.625], [10.201, 2.045, 20.04], [8.189, 0.54, 21.817], [3.212, 0.261, 15.3], [0.703, 2.704, 17.629], [2.607, 7.814, 14.736], [2.936, 0.873, 23.627], [7.595, 8.906, 17.186], [1.184, 0.541, 21.818], [4.684, 3.269, 21.613], [6.436, 9.93, 22.105], [6.26, 0.754, 15.704], [6.438, 6.119, 23.624], [6.508, 4.154, 19.86], [8.192, 3.264, 21.615], [8.189, 5.792, 21.813], [2.694, 1.45, 17.273], [4.707, 9.464, 19.261], [4.685, 2.019, 23.197], [4.69, 7.266, 23.203], [9.937, 6.118, 23.629], [9.938, 4.679, 22.101], [1.828, 2.249, 15.494], [1.188, 7.264, 23.207], [7.041, 5.046, 17.08], [6.439, 8.561, 23.577], [4.764, 7.783, 18.283], [4.688, 8.518, 21.621], [6.434, 0.873, 23.625], [1.104, 3.463, 19.562], [5.688, 1.625, 19.558], [4.881, 10.144, 15.882], [2.017, 0.986, 14.102], [4.211, 3.037, 17.329], [10.062, 7.874, 18.464], [4.705, 4.067, 15.9], [8.85, 7.93, 12.962], [3.958, 3.367, 14.375], [7.811, 0.055, 16.217], [5.08, 8.336, 15.837], [8.768, 8.018, 14.75], [0.409, 6.744, 17.0], [7.602, 6.807, 15.36], [7.718, 4.932, 15.348], [2.778, 2.063, 19.208], [8.119, 0.428, 18.691], [9.793, 10.421, 13.247], [8.68, 9.85, 14.674], [6.176, 4.32, 14.494], [0.069, 1.509, 13.915], [9.257, 1.24, 16.424]]}, "structure_after_r2SCAN": {"cell_angstrom": [10.5, 10.5, 29.0], "elements": "O O O Si O O Si O O Si Si Si O O Si Si O Si O Si O Si Si Si O O Si O Si O O O Si Si O O Si O O Si O O Si O O O O O O O O O O Si O Si Si O O Si O O O O O O O O Si O O O O O O O Hf Hf Hf Hf Hf Hf O Hf O Hf O O O O Hf O Hf O O O Hf O O Hf O O O O O O Hf Hf O O O O Hf Hf O O O O O O O O O O Hf O O O O O Hf Hf Hf Hf O Hf O Hf O O O O O Hf O Ga Ti O O Ga O O Ga O Ga Ti O Ga O O Ga O O O O", "tags": "100100001000001110111101111100100010100001000010111100110001100001110101211222212111111212221122221122111111212121212111212221212211222212121221111111111111111111111", "positions_angstrom": [[0.957, 0.337, 17.775], [1.394, 6.51, 7.626], [8.62, 4.161, 5.369], [0.647, 6.416, 11.297], [8.257, 10.079, 8.908], [5.277, 7.773, 5.84], [3.845, 8.242, 6.408], [9.301, 0.424, 6.807], [5.101, 8.518, 10.172], [4.896, 7.31, 9.119], [1.675, 0.043, 8.994], [8.517, 4.153, 8.497], [9.757, 8.275, 7.54], [2.667, 0.768, 7.957], [8.233, 10.075, 10.524], [6.92, 2.346, 11.272], [5.758, 2.585, 12.385], [6.628, 7.547, 6.694], [4.357, 6.019, 9.904], [3.45, 0.834, 11.245], [4.159, 1.838, 10.182], [7.519, 7.676, 12.067], [4.367, 3.67, 6.411], [4.794, 8.631, 11.754], [9.592, 10.365, 11.35], [10.018, 5.32, 11.728], [8.494, 4.922, 11.376], [0.832, 7.449, 12.542], [2.022, 5.938, 6.244], [6.277, 7.185, 8.261], [7.746, 8.534, 10.723], [3.202, 4.806, 6.277], [3.911, 0.792, 6.947], [8.727, 9.536, 7.458], [6.455, 2.786, 9.77], [3.847, 7.892, 8.012], [1.029, 8.232, 13.929], [3.892, 2.138, 5.989], [4.679, 3.568, 8.001], [0.535, 7.675, 8.347], [0.061, 2.708, 6.538], [8.114, 3.374, 11.748], [7.195, 4.681, 6.039], [7.486, 8.92, 6.627], [1.434, 8.998, 8.59], [0.747, 5.16, 5.527], [0.875, 9.853, 13.657], [3.81, 9.864, 6.166], [0.231, 7.107, 9.877], [7.242, 0.758, 11.148], [6.098, 8.243, 12.645], [2.744, 1.625, 12.482], [7.202, 4.192, 7.577], [10.064, 4.243, 6.188], [7.447, 6.04, 11.946], [3.632, 5.968, 11.374], [5.148, 2.332, 8.929], [7.341, 6.294, 5.978], [0.371, 0.977, 8.793], [5.075, 3.785, 13.239], [2.252, 0.062, 10.483], [2.702, 7.331, 5.654], [9.688, 4.899, 7.64], [8.979, 2.593, 8.613], [5.714, 4.137, 5.561], [2.066, 5.619, 11.179], [4.46, 4.881, 12.218], [8.307, 5.023, 9.792], [9.943, 1.676, 7.662], [3.706, 7.455, 12.044], [5.21, 1.019, 7.943], [4.332, 10.165, 11.99], [9.63, 1.22, 23.382], [6.213, 9.835, 19.759], [9.761, 5.09, 19.688], [0.881, 3.614, 21.366], [2.633, 5.031, 21.847], [0.881, 2.368, 22.954], [7.886, 7.613, 22.957], [9.75, 1.395, 18.148], [6.133, 5.032, 21.846], [8.009, 5.319, 18.562], [9.124, 4.377, 14.66], [7.979, 9.125, 18.933], [-0.132, 7.874, 15.146], [0.864, 9.243, 19.108], [8.127, 3.331, 18.144], [7.892, 8.862, 21.374], [9.331, 5.808, 17.072], [0.882, 6.141, 21.566], [9.633, 10.277, 21.86], [0.884, 8.863, 21.374], [10.188, 2.931, 15.353], [4.472, 5.969, 16.203], [9.636, 8.909, 23.336], [2.632, 8.911, 23.33], [7.882, 2.366, 22.952], [2.63, 3.664, 23.322], [3.984, 0.22, 17.565], [4.261, 3.56, 19.218], [9.631, 3.662, 23.327], [4.381, 0.893, 21.563], [9.652, 10.201, 19.713], [7.163, 7.236, 18.623], [2.608, 9.973, 19.806], [1.716, 8.155, 17.685], [6.127, 7.302, 16.816], [3.094, 7.378, 16.408], [4.384, 6.145, 21.559], [1.551, 5.962, 16.538], [6.13, 3.662, 23.318], [2.608, 4.835, 19.717], [2.63, 10.279, 21.856], [7.334, 2.411, 19.629], [2.637, 6.468, 23.375], [9.884, 2.37, 19.793], [7.884, 0.889, 21.568], [2.99, 0.392, 15.235], [0.445, 3.002, 17.407], [2.405, 7.93, 14.648], [2.632, 1.223, 23.378], [7.428, 9.145, 16.891], [0.88, 0.891, 21.569], [4.379, 3.619, 21.363], [6.132, 10.28, 21.855], [6.007, 0.986, 15.518], [6.134, 6.469, 23.374], [6.218, 4.551, 19.643], [7.888, 3.614, 21.366], [7.884, 6.142, 21.563], [2.528, 1.666, 17.132], [4.393, 9.491, 19.122], [4.38, 2.369, 22.948], [4.385, 7.615, 22.953], [9.633, 6.467, 23.379], [9.634, 5.029, 21.851], [1.691, 2.448, 15.351], [0.884, 7.614, 22.958], [6.768, 5.249, 16.866], [6.135, 8.911, 23.327], [4.466, 7.838, 18.119], [4.383, 8.867, 21.371], [6.13, 1.222, 23.376], [0.841, 3.785, 19.306], [5.464, 2.004, 19.418], [4.676, 10.337, 15.792], [1.891, 1.15, 13.993], [4.043, 3.232, 17.174], [9.784, 8.112, 18.346], [4.702, 4.21, 15.772], [8.791, 8.019, 12.955], [3.955, 3.364, 14.314], [7.595, 0.37, 16.015], [4.834, 8.535, 15.721], [8.56, 8.301, 14.713], [0.14, 6.993, 16.902], [7.38, 7.025, 15.163], [7.633, 5.175, 15.196], [2.509, 2.391, 19.029], [7.843, 0.724, 18.372], [9.689, 10.614, 13.129], [8.494, 10.119, 14.495], [6.137, 4.425, 14.361], [-0.037, 1.714, 13.729], [9.027, 1.578, 16.176]]}, "run_times": ["melt and quench of 2 cells with the learned potential PET-MAD, 64 runs (165 atoms): 2,139 to 5,651 s each on 4 vCPUs (AMD EPYC, Intel Xeon).", "r²SCAN relaxation, 128 runs (165 atoms): 107 to 778 s each on 16 vCPUs (AMD EPYC, Intel Xeon).", "HSE06 single point, 4 runs (165 atoms): 545 to 797 s each on 16 vCPUs (AMD EPYC)."]}